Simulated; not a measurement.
{"material": "Si₀.₈₁₂₅Ge₀.₁₈₇₅/Si₀.₉₃₇₅Ge₀.₀₆₂₅ on Si(001)", "family": "junctions of silicon, germanium and tin", "design": {"substrate": "Si", "face": "001", "first": "Si0.8125Ge0.1875", "second": "Si0.9375Ge0.0625"}, "junction": "Si₀.₈₁₂₅Ge₀.₁₈₇₅/Si₀.₉₃₇₅Ge₀.₀₆₂₅ on Si(001)", "substrate": "Si", "face": "001", "method": "VASP. Each layer is strained to the substrate's lattice and relaxed in r²SCAN+rVV10. Its band edges are HSE06's, plus the shift that spin–orbit coupling gives the valence edge in r²SCAN. A superlattice of the two, relaxed in r²SCAN, lines them up. An alloy's conduction edge is the centre of its lowest unfolded valley. Its valence edge comes from the centre of its cell's three top levels, split again by the standard three-band formula, with its parents' calculated splitting under this strain and the cell's own strength of spin–orbit coupling.", "check_against_measurements": {"summary": "Against 19 measured junctions on (001), the barrier for holes missed by 0.10 eV on average, which passed narrowly. Most were measured by only one laboratory each, 17 have pure silicon as one side, and only three differ in tin, by up to 10%. The four barriers for electrons all join silicon to alloys with at most 35% germanium, so those in germanium-rich or tin alloys are unchecked, as are junctions of germanium with its tin alloys, the (110) face and the gaps.", "properties": {"barrier for holes": {"bar": "met", "least_change_taken_as_resolved": "0.2 eV"}, "barrier for electrons": {"bar": "missed, with only four measured junctions against the six needed, though those were 0.05 eV off on average", "least_change_taken_as_resolved": "0.2 eV"}}}, "limits": "The atoms are at rest and the interfaces abrupt. Each layer is taken as coherent and uniform, whether or not it could be grown so. This method's gaps are mostly too small, by up to about 0.3 eV in cubic III–V compounds, 0.5 in cubic II–VI ones and 0.9 in ZnO, so it can close a narrow gap that is really open. Against the centre of the top levels in cells of 256 atoms, in r²SCAN without spin–orbit coupling, an alloy's valence edge was mostly within 0.04 eV, but up to 0.12 too low in alloys of very unlike anions, whose highest, partly localised level lay up to 0.18 above it. The small cell also mixes the valleys, so the conduction edge can lie 0.3 eV above the cell's lowest level, and is then uncertain by about 0.1.", "definition": "A barrier is the step in energy that a carrier meets in passing from the first layer into the second, as the mean of the superlattice's two interfaces. For electrons it is the second layer's conduction edge less the first's, and for holes the first layer's valence edge less the second's.", "barriers_eV": {"HSE06": {"electrons": -0.039, "holes": 0.12}, "HSE06 with spin–orbit coupling": {"electrons": -0.039, "holes": 0.131}}, "alignment_as_calculated": "of type II, with electrons in the second layer and holes in the first, whose edges lie 0.94 eV apart, though its smaller barrier is near enough to zero for the method's error to change the type", "first_layer": {"material": "Si0.8125Ge0.1875", "cell": "one special quasirandom structure of 32 atoms", "unstrained_a_by_Vegards_law_A": 5.473, "mean_strain_in_plane_percent": -0.75, "strain_along_growth_axis_percent": 0.39, "mean_tensile_stress_in_plane_GPa": -1.2, "mean_bond_lengths_A": {"Ge–Ge": 2.424, "Si–Ge": 2.381, "Si–Si": 2.349}, "band_gap_eV": {"HSE06": 1.014, "HSE06 with spin–orbit coupling": 0.98}, "HSE06_valleys_above_conduction_edge_eV": {"Δ": [0.0, 0.0, 0.09], "X": [0.09, 0.09, 0.2], "L": [0.93, 0.92, 0.92, 0.93], "Γ": [2.13]}, "splitting_of_top_two_valence_bands_from_its_parents_under_this_strain_eV": 0.043, "small_cells_own_highest_level_above_the_valence_edge_eV": -0.001, "structure_before_relaxing": {"cell_A": [[7.682, 0.0, 0.0], [0.0, 7.682, 0.0], [0.0, 0.0, 11.024]], "symbols": ["Si", "Si", "Si", "Si", "Si", "Si", "Ge", "Si", "Si", "Ge", "Si", "Si", "Si", "Si", "Si", "Si", "Si", "Ge", "Ge", "Si", "Si", "Si", "Si", "Ge", "Si", "Si", "Si", "Si", "Si", "Si", "Si", "Ge"], "positions_A": [[0.0, 0.0, 0.689], [1.92, 0.0, 2.067], [1.92, 1.92, 3.445], [0.0, 1.92, 4.823], [0.0, 0.0, 6.201], [1.92, 0.0, 7.579], [1.92, 1.92, 8.957], [0.0, 1.92, 10.335], [0.0, 3.841, 0.689], [1.92, 3.841, 2.067], [1.92, 5.762, 3.445], [0.0, 5.762, 4.823], [0.0, 3.841, 6.201], [1.92, 3.841, 7.579], [1.92, 5.762, 8.957], [0.0, 5.762, 10.335], [3.841, 0.0, 0.689], [5.762, 0.0, 2.067], [5.762, 1.92, 3.445], [3.841, 1.92, 4.823], [3.841, 0.0, 6.201], [5.762, 0.0, 7.579], [5.762, 1.92, 8.957], [3.841, 1.92, 10.335], [3.841, 3.841, 0.689], [5.762, 3.841, 2.067], [5.762, 5.762, 3.445], [3.841, 5.762, 4.823], [3.841, 3.841, 6.201], [5.762, 3.841, 7.579], [5.762, 5.762, 8.957], [3.841, 5.762, 10.335]]}, "structure_after_relaxing": {"cell_A": [[7.682, 0.0, 0.0], [0.0, 7.682, 0.0], [0.0, 0.0, 10.989]], "symbols": ["Si", "Si", "Si", "Si", "Si", "Si", "Ge", "Si", "Si", "Ge", "Si", "Si", "Si", "Si", "Si", "Si", "Si", "Ge", "Ge", "Si", "Si", "Si", "Si", "Ge", "Si", "Si", "Si", "Si", "Si", "Si", "Si", "Ge"], "positions_A": [[0.023, -0.006, 0.666], [1.912, -0.001, 2.071], [1.917, 1.897, 3.459], [0.024, 1.92, 4.837], [-0.003, -0.007, 6.176], [1.914, -0.027, 7.531], [1.896, 1.924, 8.904], [-0.024, 1.921, 10.311], [-0.022, 3.849, 0.667], [1.914, 3.841, 2.072], [1.917, 5.784, 3.458], [-0.003, 5.761, 4.811], [0.004, 3.847, 6.176], [1.914, 3.869, 7.531], [1.896, 5.758, 8.904], [0.003, 5.762, 10.286], [3.817, -0.007, 0.707], [5.768, -0.029, 2.054], [5.764, 1.945, 3.459], [3.817, 1.92, 4.838], [3.845, -0.008, 6.187], [5.769, -0.0, 7.546], [5.786, 1.917, 8.906], [3.867, 1.921, 10.315], [3.863, 3.85, 0.707], [5.769, 3.869, 2.056], [5.765, 5.739, 3.458], [3.844, 5.761, 4.812], [3.838, 3.848, 6.187], [5.769, 3.841, 7.546], [5.785, 5.765, 8.905], [3.837, 5.762, 10.286]]}}, "second_layer": {"material": "Si0.9375Ge0.0625", "cell": "one special quasirandom structure of 32 atoms", "unstrained_a_by_Vegards_law_A": 5.445, "mean_strain_in_plane_percent": -0.24, "strain_along_growth_axis_percent": 0.15, "mean_tensile_stress_in_plane_GPa": -0.4, "mean_bond_lengths_A": {"Si–Ge": 2.383, "Si–Si": 2.351}, "band_gap_eV": {"HSE06": 1.095, "HSE06 with spin–orbit coupling": 1.073}, "HSE06_valleys_above_conduction_edge_eV": {"Δ": [0.0, 0.0, 0.03], "X": [0.13, 0.11, 0.15], "L": [1.04, 1.04, 1.04, 1.04], "Γ": [2.16]}, "splitting_of_top_two_valence_bands_from_its_parents_under_this_strain_eV": 0.018, "small_cells_own_highest_level_above_the_valence_edge_eV": -0.0, "structure_before_relaxing": {"cell_A": [[7.682, 0.0, 0.0], [0.0, 7.682, 0.0], [0.0, 0.0, 10.914]], "symbols": ["Si", "Si", "Si", "Si", "Si", "Si", "Si", "Si", "Si", "Si", "Si", "Si", "Si", "Si", "Si", "Si", "Si", "Si", "Si", "Si", "Si", "Ge", "Si", "Si", "Si", "Si", "Si", "Si", "Si", "Si", "Si", "Ge"], "positions_A": [[0.0, 0.0, 0.682], [1.92, 0.0, 2.046], [1.92, 1.92, 3.411], [0.0, 1.92, 4.775], [0.0, 0.0, 6.139], [1.92, 0.0, 7.504], [1.92, 1.92, 8.868], [0.0, 1.92, 10.232], [0.0, 3.841, 0.682], [1.92, 3.841, 2.046], [1.92, 5.762, 3.411], [0.0, 5.762, 4.775], [0.0, 3.841, 6.139], [1.92, 3.841, 7.504], [1.92, 5.762, 8.868], [0.0, 5.762, 10.232], [3.841, 0.0, 0.682], [5.762, 0.0, 2.046], [5.762, 1.92, 3.411], [3.841, 1.92, 4.775], [3.841, 0.0, 6.139], [5.762, 0.0, 7.504], [5.762, 1.92, 8.868], [3.841, 1.92, 10.232], [3.841, 3.841, 0.682], [5.762, 3.841, 2.046], [5.762, 5.762, 3.411], [3.841, 5.762, 4.775], [3.841, 3.841, 6.139], [5.762, 3.841, 7.504], [5.762, 5.762, 8.868], [3.841, 5.762, 10.232]]}, "structure_after_relaxing": {"cell_A": [[7.682, 0.0, 0.0], [0.0, 7.682, 0.0], [0.0, 0.0, 10.907]], "symbols": ["Si", "Si", "Si", "Si", "Si", "Si", "Si", "Si", "Si", "Si", "Si", "Si", "Si", "Si", "Si", "Si", "Si", "Si", "Si", "Si", "Si", "Ge", "Si", "Si", "Si", "Si", "Si", "Si", "Si", "Si", "Si", "Ge"], "positions_A": [[-0.0, 0.001, 0.68], [1.917, 0.004, 2.049], [1.917, 1.924, 3.408], [0.003, 1.924, 4.767], [0.023, 0.004, 6.111], [1.917, 0.003, 7.493], [1.92, 1.921, 8.862], [0.003, 1.924, 10.229], [0.004, 3.84, 0.685], [1.917, 3.838, 2.049], [1.921, 5.758, 3.403], [0.003, 5.758, 4.766], [0.001, 3.837, 6.131], [1.917, 3.838, 7.494], [1.898, 5.761, 8.842], [0.004, 5.758, 10.229], [3.841, 0.023, 0.701], [5.765, 0.004, 2.05], [5.765, 1.92, 3.414], [3.837, 1.924, 4.768], [3.817, -0.0, 6.116], [5.765, 0.003, 7.493], [5.762, 1.943, 8.881], [3.838, 1.924, 10.23], [3.838, 3.818, 0.706], [5.765, 3.838, 2.05], [5.761, 5.762, 3.408], [3.837, 5.758, 4.767], [3.84, 3.841, 6.136], [5.765, 3.837, 7.495], [5.785, 5.738, 8.862], [3.838, 5.758, 10.23]]}}, "superlattice_before_relaxing": {"cell_A": [[7.682, 0.0, 0.0], [0.0, 7.682, 0.0], [0.0, 0.0, 32.844]], "symbols": ["Si", "Si", "Si", "Si", "Si", "Si", "Ge", "Si", "Si", "Ge", "Si", "Si", "Si", "Si", "Si", "Si", "Si", "Ge", "Ge", "Si", "Si", "Si", "Si", "Ge", "Si", "Si", "Si", "Si", "Si", "Si", "Si", "Ge", "Si", "Si", "Si", "Si", "Si", "Ge", "Si", "Si", "Si", "Ge", "Ge", "Si", "Si", "Si", "Si", "Si", "Si", "Si", "Si", "Si", "Si", "Si", "Si", "Si", "Si", "Si", "Si", "Si", "Si", "Si", "Si", "Si", "Si", "Si", "Si", "Si", "Si", "Ge", "Si", "Si", "Si", "Si", "Si", "Si", "Si", "Si", "Si", "Ge", "Si", "Si", "Si", "Si", "Si", "Si", "Si", "Si", "Si", "Si", "Si", "Si", "Si", "Si", "Si", "Si"], "positions_A": [[0.023, 7.676, 0.666], [1.912, 7.681, 2.071], [1.917, 1.897, 3.459], [0.024, 1.92, 4.837], [7.679, 7.675, 6.176], [1.914, 7.655, 7.531], [1.896, 1.924, 8.904], [7.658, 1.921, 10.311], [7.66, 3.849, 0.667], [1.914, 3.841, 2.072], [1.917, 5.784, 3.458], [7.679, 5.761, 4.811], [0.004, 3.847, 6.176], [1.914, 3.869, 7.531], [1.896, 5.758, 8.904], [0.003, 5.762, 10.286], [3.817, 7.675, 0.707], [5.768, 7.653, 2.054], [5.764, 1.945, 3.459], [3.817, 1.92, 4.838], [3.845, 7.674, 6.187], [5.769, 7.682, 7.546], [5.786, 1.917, 8.906], [3.867, 1.921, 10.315], [3.863, 3.85, 0.707], [5.769, 3.869, 2.056], [5.765, 5.739, 3.458], [3.844, 5.761, 4.812], [3.838, 3.848, 6.187], [5.769, 3.841, 7.546], [5.785, 5.765, 8.905], [3.837, 5.762, 10.286], [0.023, 7.676, 11.656], [1.912, 7.681, 13.061], [1.917, 1.897, 14.448], [0.024, 1.92, 15.826], [7.66, 3.849, 11.656], [1.914, 3.841, 13.061], [1.917, 5.784, 14.447], [7.679, 5.761, 15.8], [3.817, 7.675, 11.696], [5.768, 7.653, 13.043], [5.764, 1.945, 14.448], [3.817, 1.92, 15.827], [3.863, 3.85, 11.696], [5.769, 3.869, 13.045], [5.765, 5.739, 14.447], [3.844, 5.761, 15.801], [7.682, 0.001, 17.164], [1.917, 0.004, 18.533], [1.917, 1.924, 19.892], [0.003, 1.924, 21.251], [0.023, 0.004, 22.595], [1.917, 0.003, 23.977], [1.92, 1.921, 25.345], [0.003, 1.924, 26.713], [0.004, 3.84, 17.169], [1.917, 3.838, 18.533], [1.921, 5.758, 19.886], [0.003, 5.758, 21.25], [0.001, 3.837, 22.615], [1.917, 3.838, 23.978], [1.898, 5.761, 25.326], [0.004, 5.758, 26.712], [3.841, 0.023, 17.184], [5.765, 0.004, 18.533], [5.765, 1.92, 19.898], [3.837, 1.924, 21.251], [3.817, 7.682, 22.6], [5.765, 0.003, 23.977], [5.762, 1.943, 25.365], [3.838, 1.924, 26.714], [3.838, 3.818, 17.189], [5.765, 3.838, 18.534], [5.761, 5.762, 19.892], [3.837, 5.758, 21.251], [3.84, 3.841, 22.62], [5.765, 3.837, 23.978], [5.785, 5.738, 25.345], [3.838, 5.758, 26.714], [7.682, 0.001, 28.071], [1.917, 0.004, 29.439], [1.917, 1.924, 30.799], [0.003, 1.924, 32.158], [0.004, 3.84, 28.076], [1.917, 3.838, 29.44], [1.921, 5.758, 30.793], [0.003, 5.758, 32.157], [3.841, 0.023, 28.091], [5.765, 0.004, 29.44], [5.765, 1.92, 30.804], [3.837, 1.924, 32.158], [3.838, 3.818, 28.096], [5.765, 3.838, 29.441], [5.761, 5.762, 30.799], [3.837, 5.758, 32.157]]}, "superlattice_after_relaxing": {"cell_A": [[7.682, 0.0, 0.0], [0.0, 7.682, 0.0], [0.0, 0.0, 32.844]], "symbols": ["Si", "Si", "Si", "Si", "Si", "Si", "Ge", "Si", "Si", "Ge", "Si", "Si", "Si", "Si", "Si", "Si", "Si", "Ge", "Ge", "Si", "Si", "Si", "Si", "Ge", "Si", "Si", "Si", "Si", "Si", "Si", "Si", "Ge", "Si", "Si", "Si", "Si", "Si", "Ge", "Si", "Si", "Si", "Ge", "Ge", "Si", "Si", "Si", "Si", "Si", "Si", "Si", "Si", "Si", "Si", "Si", "Si", "Si", "Si", "Si", "Si", "Si", "Si", "Si", "Si", "Si", "Si", "Si", "Si", "Si", "Si", "Ge", "Si", "Si", "Si", "Si", "Si", "Si", "Si", "Si", "Si", "Ge", "Si", "Si", "Si", "Si", "Si", "Si", "Si", "Si", "Si", "Si", "Si", "Si", "Si", "Si", "Si", "Si"], "positions_A": [[0.029, 7.677, 0.676], [1.923, 7.681, 2.068], [1.922, 1.897, 3.455], [0.024, 1.92, 4.829], [7.678, 7.674, 6.169], [1.913, 7.654, 7.526], [1.895, 1.924, 8.901], [7.658, 1.921, 10.31], [7.665, 3.848, 0.675], [1.923, 3.842, 2.068], [1.922, 5.785, 3.455], [7.678, 5.761, 4.801], [0.003, 3.848, 6.169], [1.913, 3.869, 7.526], [1.896, 5.758, 8.901], [0.003, 5.762, 10.284], [3.811, 7.679, 0.672], [5.759, 7.657, 2.041], [5.76, 1.946, 3.454], [3.817, 1.92, 4.839], [3.846, 7.674, 6.185], [5.77, 7.681, 7.543], [5.787, 1.917, 8.903], [3.868, 1.921, 10.314], [3.859, 3.846, 0.671], [5.759, 3.865, 2.041], [5.76, 5.738, 3.444], [3.846, 5.761, 4.81], [3.839, 3.848, 6.185], [5.77, 3.841, 7.543], [5.786, 5.765, 8.902], [3.837, 5.762, 10.285], [0.023, 7.675, 11.655], [1.911, 7.68, 13.062], [1.914, 1.896, 14.45], [0.024, 1.919, 15.834], [7.659, 3.849, 11.655], [1.912, 3.842, 13.063], [1.915, 5.785, 14.45], [7.684, 5.762, 15.815], [3.816, 7.674, 11.698], [5.77, 7.65, 13.047], [5.767, 1.945, 14.45], [3.816, 1.919, 15.823], [3.864, 3.85, 11.699], [5.771, 3.872, 13.049], [5.767, 5.738, 14.459], [3.839, 5.762, 15.804], [7.681, -0.005, 17.181], [1.923, -0.006, 18.536], [1.921, 1.924, 19.886], [0.004, 1.925, 21.244], [0.023, 0.005, 22.592], [1.916, 0.004, 23.977], [1.919, 1.922, 25.347], [0.004, 1.925, 26.717], [0.008, 3.844, 17.178], [1.923, 3.846, 18.536], [1.922, 5.758, 19.896], [0.002, 5.757, 21.252], [0.0, 3.836, 22.614], [1.916, 3.837, 23.978], [1.896, 5.761, 25.327], [0.004, 5.758, 26.717], [3.841, -0.004, 17.174], [5.759, -0.0, 18.537], [5.76, 1.922, 19.893], [3.837, 1.925, 21.252], [3.817, 7.683, 22.601], [5.765, 0.004, 23.979], [5.762, 1.944, 25.369], [3.837, 1.925, 26.718], [3.833, 3.844, 17.171], [5.759, 3.841, 18.527], [5.759, 5.759, 19.894], [3.839, 5.757, 21.256], [3.841, 3.84, 22.622], [5.766, 3.836, 23.98], [5.786, 5.738, 25.348], [3.837, 5.758, 26.718], [7.683, 0.002, 28.074], [1.916, 0.007, 29.446], [1.916, 1.924, 30.813], [-0.0, 1.921, 32.174], [0.003, 3.84, 28.082], [1.916, 3.835, 29.447], [1.921, 5.759, 30.794], [0.005, 5.763, 32.156], [3.84, 0.025, 28.096], [5.766, 0.005, 29.441], [5.766, 1.915, 30.811], [3.841, 1.92, 32.165], [3.838, 3.816, 28.104], [5.765, 3.837, 29.45], [5.761, 5.768, 30.801], [3.835, 5.763, 32.156]]}, "run_times": ["r²SCAN+rVV10 relaxation of a strained layer in VASP, 2 runs (32 atoms): 777 to 880 s each on 16 vCPUs (AMD EPYC, Intel Xeon).", "r²SCAN and HSE06 levels of a strained layer in VASP, 2 runs (32 atoms): 437 to 629 s each on 16 vCPUs (AMD EPYC).", "r²SCAN levels of a strained layer, without and with spin–orbit coupling, in VASP, 2 runs (32 atoms): 232 to 395 s each on 16 vCPUs (AMD EPYC, Intel Xeon).", "r²SCAN relaxation of the superlattice in VASP (96 atoms): 151 s on 60 vCPUs (AMD EPYC)."]}